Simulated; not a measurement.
{"formula": "C6H6AgLiN4", "space_group": "P2_1/c", "property": "band gap", "method": {"name": "HSE06, without phonons or spin–orbit coupling, but for the values that name the coupling", "program": "dft", "known_error": "In our tests on crystals other than halides to which it gave 4 to 6 eV, HSE06 missed 14 measured band gaps by 0.4 eV on average, nearly always too narrow, and 28 edges of absorption by as much, either way."}, "notes": ["Coordinates of k are in the reciprocal axes of the conventional cell."], "caution": "The crystal's structure or ground state is in some doubt; see the notes after the results.", "values": {"band_gap_eV": 4.54, "gap_type": "indirect, but nearly direct", "valence_top_at": "Γ", "conduction_bottom_at": "zone-boundary point k = (0.5, 0, 0)", "least_direct_gap_eV": 4.56, "least_direct_gap_at": "zone-boundary point k = (0.5, 0, 0)", "band_gap_with_spin_orbit_eV": 4.52}, "structure": {"cell": {"a": 7.579, "b": 17.57, "c": 6.66, "beta": 93.02}, "sites": [["Li", "4e", 0.0784, 0.0824, 0.2389], ["Ag", "4e", 0.5221, 0.7168, 0.4002], ["C", "4e", 0.1085, 0.6766, 0.7928], ["C", "4e", 0.1081, 0.5948, 0.8038], ["C", "4e", 0.3048, 0.65, 0.3358], ["C", "4e", 0.3174, 0.0604, 0.866], ["C", "4e", 0.3033, 0.2032, 0.4876], ["C", "4e", 0.4218, 0.0331, 0.7068], ["N", "4e", 0.1099, 0.5294, 0.8121], ["N", "4e", 0.1722, 0.6177, 0.3064], ["N", "4e", 0.2338, 0.0823, 0.9937], ["N", "4e", 0.21, 0.1564, 0.4193], ["H", "4e", 0.111, 0.7002, 0.9441], ["H", "4e", 0.0104, 0.1963, 0.7913], ["H", "4e", 0.2246, 0.6956, 0.7162], ["H", "4e", 0.3326, 0.0114, 0.5861], ["H", "4e", 0.5093, 0.5124, 0.2627], ["H", "4e", 0.5006, 0.5798, 0.8507]], "relaxed_in": "r²SCAN+rVV10", "starting_structure": "a measured one from the Crystallography Open Database"}, "ground_state": {"method": "r²SCAN+rVV10", "program": "dft", "energy_above_hull_meV_per_atom": 265, "band_gap_eV": 3.55, "magnetic_order": "none"}, "notes_on_the_results": {"notes": ["The gap with spin–orbit coupling is HSE06's, less the 0.02 eV that the coupling takes from the gap in r²SCAN on this structure.", "The remaining notes are on the crystal's structure and ground state.", "The crystal's relaxation moved far from the starting structure.", "Its volume ends 12% smaller and its cell's c ends 10% shorter than in the measured structure from which it began. The calculation leaves out thermal and zero-point expansion."]}, "run_times": {"this_property": ["HSE06 single point with band energies (72 atoms, 8 k-points, bands at 2 k-points): 49 s on 32 vCPUs (AMD EPYC).", "r²SCAN single point, 2 runs (72 atoms): 15 s (12 k-points) and 31 s (56 k-points) on 16 vCPUs (AMD EPYC).", "r²SCAN single point with band energies, 2 runs (72 atoms, 12 k-points): 16 s (bands at 11 k-points) and 25 s (bands at 28 k-points) on 16 vCPUs (AMD EPYC).", "r²SCAN+SOC single point with band energies (72 atoms, 12 k-points, with a search for the band edges over many further k-points): 40 s on 16 vCPUs (AMD EPYC).", "Together these used 60 vCPU-minutes.", "Of these, the runs added for a study of the band edges with spin–orbit coupling (methods run: r²SCAN, r²SCAN+SOC) used 34 vCPU-minutes.", "A calculation may also rest on runs that weren't added for it."]}}